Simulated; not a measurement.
{"formula": "LiMoOsAl", "space_group": "F-43m", "property": "band gap", "method": {"name": "HSE06, without phonons or spin–orbit coupling, but for the values that name the coupling", "program": "dft", "known_error": "In our tests HSE06 closed several narrow gaps, of up to 0.3 eV, and an optical one of 0.75 eV. A zero can also be false where the real crystal has a lower symmetry."}, "values": {"band_gap_eV": 0.0, "band_gap_with_spin_orbit_eV": 0.0}, "structure": {"cell": {"a": 6.039}, "sites": [["Li", "4a", 0, 0, 0], ["Mo", "4c", 0.25, 0.25, 0.25], ["Os", "4b", 0.5, 0.5, 0.5], ["Al", "4d", 0.75, 0.75, 0.75]], "relaxed_in": "r²SCAN", "starting_structure": "a calculated one from the Open Quantum Materials Database"}, "ground_state": {"method": "r²SCAN", "program": "dft", "energy_above_hull_meV_per_atom": 0, "band_gap_eV": 0.0, "band_gap_with_spin_orbit_eV": 0.0, "magnetic_order": "none"}, "notes_on_the_results": {"notes": ["When HSE06 is made self-consistent with spin–orbit coupling, there is still no gap."]}, "run_times": {"this_property": ["HSE06 single point with band energies (4 atoms, 7×7×7 k-mesh, bands at 4 k-points): 13 s on 16 vCPUs (Intel Xeon).", "r²SCAN+SOC single point with band energies (4 atoms, 8×8×8 k-mesh, with a search for the band edges over many further k-points): 10 s on 4 vCPUs (Intel Xeon).", "HSE06+SOC single point with band energies (4 atoms, 7×7×7 k-mesh, bands at 2 k-points): 91 s on 16 vCPUs (Intel Xeon).", "Together these used 28 vCPU-minutes."]}}